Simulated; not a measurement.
{"formula": "La2CuScS5", "space_group": "Pnma", "property": "relaxed structure and formation energy", "method": {"name": "r²SCAN", "program": "dft", "known_error": "On compounds other than oxides and halides in our tests, it missed measured formation enthalpies by 0.06 eV per atom and volumes by 1.6% on average. Its competing phases and elements may have used any of our builds. Put on one zero, their energies agreed within 0.13 meV per atom in nine of ten, but about one magnetic run in fifty ended in another state."}, "notes": ["A learned potential took the relaxation's first steps, and DFT finished it. No distortion of lower symmetry was looked for, except any that an order of spins or orbitals brings, so the crystal may be unstable against one.", "The hull is built from a list of measured and predicted phases of these elements, in the same method. Most of those were relaxed by a learned potential and then loosely by DFT, which in a few left the potential's cell as it was.", "In our tests the cohesive energies of 22 transition metals missed by 0.4 eV per atom on average, and a compound carries its elements' errors in proportion.", "A label such as La1 counts that element's sites, in the structure's order.", "Our list of phases has no other structure of this formula, so none was compared.", "r²SCAN puts Cu's and Ag's filled d levels too high, so such a compound's gap is typically 0.6 to 1.1 eV too narrow, and can close."], "values": {"formation_energy_eV_per_atom": -2.094, "energy_above_hull_meV_per_atom": 0, "cohesive_energy_eV_per_atom": 5.49, "band_gap_eV": 0.72, "gap_is_direct": true, "least_direct_gap_eV": 0.72, "density_g_per_cm3": 4.74, "volume_Å3_per_atom": 21.29, "magnetic_order": "none", "dimensions_of_bonding": 3, "is_polar": false, "nearest_neighbours_Å": {"Cu–S": 2.26, "Sc–S": 2.55, "La–S": 2.91}, "neighbours": {"La1": "8 S at 2.94 to 3.21 Å and 1 Cu at 3.25 Å", "La2": "8 S at 2.91 to 3.35 Å", "Cu": "4 S (1 at 2.26, 2 at 2.32 and 1 at 2.50 Å), 2 Cu at 2.77 Å and 1 La at 3.25 Å [CuS₄ tetrahedron, uneven bonds, angles 90 to 115°]", "Sc": "6 S at 2.55 to 2.71 Å [ScS₆ octahedron, angles 84 to 100°]", "S1": "1 Sc at 2.56 Å and 4 La (2 at 2.94 and 2 at 2.95 Å)", "S2": "3 Cu (2 at 2.32 and 1 at 2.50 Å), 1 Sc at 2.57 Å and 2 La at 3.01 Å", "S3 and S4": "2 Sc at 2.55 to 2.71 Å (92 to 100° apart) and 3 La at 3.00 to 3.35 Å", "S5": "1 Cu at 2.26 Å and 4 La (2 at 2.91 and 2 at 2.94 Å)"}, "shortest_distances_of_other_pairs_Å": {"La–La": 3.92, "Sc–Sc": 3.92, "Cu–Sc": 3.96, "La–Sc": 3.99}, "lowest_mixture_of_other_formulas": [{"formula": "LaScS3", "space_group": "Pnma", "share_of_atoms": 0.556, "formation_energy_eV_per_atom": -2.393, "structure_is_from": "the Materials Project"}, {"formula": "LaCuS2", "space_group": "Pnma", "share_of_atoms": 0.444, "formation_energy_eV_per_atom": -1.706, "structure_is_from": "our own calculations"}], "energy_above_that_mixture_meV_per_atom": -7}, "structure": {"cell": {"a": 11.513, "b": 3.917, "c": 16.993}, "sites": [["La", "4c", 0.0177, 0.25, 0.1784], ["La", "4c", 0.3669, 0.25, 0.0938], ["Cu", "4c", 0.4149, 0.25, 0.4995], ["Sc", "4c", 0.3057, 0.25, 0.8629], ["S", "4c", 0.0111, 0.25, 0.6943], ["S", "4c", 0.1038, 0.25, 0.9275], ["S", "4c", 0.117, 0.25, 0.4602], ["S", "4c", 0.2565, 0.25, 0.2764], ["S", "4c", 0.3169, 0.25, 0.615]], "relaxed_in": "r²SCAN", "before_relaxation": {"source": "a guess, made by putting other elements into another crystal's structure, and relaxing or resizing it with learned potentials", "space_group": "Pnma", "cell": {"a": 11.539, "b": 3.916, "c": 17.053}, "sites": [["La", "4c", 0.0178, 0.25, 0.1787], ["La", "4c", 0.3657, 0.25, 0.0938], ["Cu", "4c", 0.4152, 0.25, 0.5], ["Sc", "4c", 0.306, 0.25, 0.864], ["S", "4c", 0.0117, 0.25, 0.6943], ["S", "4c", 0.1049, 0.25, 0.9279], ["S", "4c", 0.1162, 0.25, 0.4603], ["S", "4c", 0.2555, 0.25, 0.2767], ["S", "4c", 0.3178, 0.25, 0.6155]]}}, "notes_on_the_results": {"notes": ["Through its 8 S, La1 shares faces with 4 La, edges with 3 Cu and 4 Sc, and corners with 6 La and 2 Cu. Through its 8 S, La2 shares faces with 4 La, edges with 2 La and 3 Sc, and corners with 4 La, 2 Cu and 4 Sc. Through its 4 S, Cu shares edges with 3 La and 2 Cu, and corners with 4 La, 2 Cu (Cu–S–Cu 115°) and 3 Sc. Through its 6 S, Sc shares edges with 7 La and 2 Sc, and corners with 4 La and 3 Cu.", "The formation energy is relative to double hcp La, fcc Cu, hcp Sc (ferromagnetic in r²SCAN, unlike the real metal; the moments lower that metal by about 40 meV per Sc atom) and orthorhombic S₈.", "The relaxed crystal is itself among the listed phases, one built by analogy with a form of La₂BiCuS₅.", "No moments survive from a start with parallel spins.", "The band gap is direct, at Γ."]}, "run_times": {"relaxation_and_ground_state": ["The learned potential PET-MAD, first guess at the structure, which DFT may not use (36 atoms): 11 s on 4 vCPUs (AMD EPYC).", "r²SCAN single point (36 atoms, 12 k-points, spin-polarised): 42 s on 4 vCPUs (AMD EPYC).", "r²SCAN single point, 2 runs (36 atoms): 18 s (60 k-points) and 20 s (64 k-points) on 16 vCPUs (AMD EPYC).", "r²SCAN relaxation (36 atoms, 24 k-points, 5 steps): 22 s on 16 vCPUs (AMD EPYC).", "r²SCAN single point with band energies, 2 runs (36 atoms, 32 k-points): 19 s (bands at 4 k-points) and 45 s (bands at 64 k-points) on 16 vCPUs (AMD EPYC).", "Together these used 37 vCPU-minutes."]}}